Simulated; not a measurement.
{"formula": "PbTe", "space_group": "Cmcm", "property": "effective masses", "method": {"name": "r²SCAN+rVV10 without spin–orbit coupling or phonons, as the bare bands' conductivity masses, averaged over each edge's carriers at 300 K", "program": "The DFT code and BoltzTraP2 26.3.1", "known_error": "In our tests on two lead chalcogenides, of whose gaps spin–orbit coupling takes much, masses without it were about four times the measured ones or more."}, "notes": ["The layers lie in the ac plane.", "A carrier's mass is the harmonic mean over directions.", "The distance to the next band is the least at one k-point, among the states within 0.1 eV of the edge.", "Coordinates of k are in the reciprocal axes of the conventional cell.", "The remaining notes are on the crystal's structure and ground state.", "The ground state's two gaps alone don't show whether spin–orbit coupling has inverted the bands.", "Without spin–orbit coupling, the gap in r²SCAN+rVV10 of a compound of Pb, Bi or Po can be far wider than the real one, as it is in PbTe and Bi₂Te₃.", "With spin–orbit coupling a gap in r²SCAN+rVV10 is usually too narrow, unless the bands are inverted, so it needn't be nearer the real one than the gap without."], "caution": "Some of these results are doubtful; see the notes after them.", "values": {"electron_mass_mₑ": 0.22, "electron_masses_by_direction_mₑ": {"along b": 0.085, "along a": 0.66, "along c": 1.6}, "electron_mass_within_layers_mₑ": 0.94, "electron_density_of_states_mass_mₑ": 0.68, "effective_density_of_conduction_states_at_300_K_per_cm3": 1.4e+19, "conduction_bottom_at": "near k = (0.26, 1, 0)", "distance_to_the_next_conduction_band_eV": 0.41, "hole_mass_mₑ": 0.2, "hole_masses_by_direction_mₑ": {"along a": 0.11, "along c": 0.19, "along b": 1.9}, "hole_mass_within_layers_mₑ": 0.14, "hole_density_of_states_mass_mₑ": 0.99, "effective_density_of_valence_states_at_300_K_per_cm3": 2.5e+19, "valence_top_at": "near k = (0, 0.56, 0.4)", "distance_to_the_next_valence_band_eV": 0.08}, "measured": ["Measured on PbTe (cubic, Fm-3m): electron mass 0.22 m_e (298 K).", "Measured on PbTe (halite, Fm-3m): electron mass 0.21 m_e (density-of-states).", "Measured on PbTe (Fm-3m): electron mass 0.22 m_e (300 K).", "Measured on PbTe (halite, Fm-3m): hole mass 0.14 m_e (density-of-states).", "Measured on PbTe (Fm-3m): hole mass 0.2 m_e (overall value).", "Measured on PbTe (rock salt, Fm-3m): hole mass 0.2 m_e.", "Measured on PbTe (halite, Fm-3m): hole mass 0.2 m_e (300 K)."], "structure": {"cell": {"a": 4.529, "b": 12.696, "c": 4.702}, "sites": [["Pb", "4c", 0, 0.1312, 0.25], ["Te", "4c", 0, 0.3682, 0.25]], "relaxed_in": "r²SCAN+rVV10", "starting_structure": "a calculated one from the Alexandria database"}, "ground_state": {"method": "r²SCAN+rVV10", "program": "dft", "energy_above_hull_meV_per_atom": 49, "magnetic_order": "none"}, "notes_on_the_results": {"notes": ["Spin–orbit coupling, which is left out, takes much of HSE06's gap, so the real masses may be far from these, and even several times lighter.", "The remaining notes are on the crystal's structure and ground state.", "The crystal lies 49 meV per atom above another structure of this formula, a measured one (COD 9011358) in space group Fm-3m."]}, "run_times": {"this_property": ["r²SCAN+rVV10 single point with band energies, 4 runs (4 atoms, 200 k-points): from 6 s (bands at 2 k-points) to 15 s (bands at 250 k-points) on 4 vCPUs (AMD EPYC), summing to 45 s.", "r²SCAN+rVV10 single point with band energies, 3 runs (4 atoms, 200 k-points): from 6 s (bands at 320 k-points) to 8 s (bands at 285 k-points) on 16 vCPUs (AMD EPYC), summing to 21 s.", "BoltzTraP2, band interpolation and Boltzmann transport (4 atoms, 5 bands, 748 irreducible k-points): 31 s on 4 vCPUs (AMD EPYC).", "Together these used 11 vCPU-minutes."]}}